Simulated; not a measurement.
{"formula": "TlMnVCl6", "space_group": "C2", "property": "refractive index and optical absorption", "method": {"name": "r²SCAN+U+rVV10 by independent particles, moved to HSE06's gap, without excitons, local fields, phonons or spin–orbit coupling", "program": "dft", "known_error": "We have no test on magnets, and in our tests on 54 other crystals with direct gaps over 1.2 eV, it missed the refractive index measured below the gap by 3% on average."}, "notes": ["In a magnet one shift for all transitions is crude, and those within an ion's own shell, which colour many such crystals, are missing. If p, d or f levels of Tl form a band edge, spin–orbit coupling mixes them, which can brighten a weak or forbidden transition, though not one that parity forbids, and can shrink the spread between polarisations.", "HSE06 can hold up moments and open a false gap in a compound that is really a metal, as many with one d electron or a mixed valence are.", "The onsets share the error of HSE06's gap. In our tests on 44 magnetic insulators of 3d metals, HSE06 missed the measured gap, mostly an edge of absorption, by 0.7 eV on average, and was usually too wide.", "Coordinates of k are in the reciprocal axes of the conventional cell.", "The remaining notes are on the crystal's structure and ground state.", "In our tests on five chlorides and bromides, the gap in r²SCAN with a U was up to 1.5 eV too narrow.", "r²SCAN+U+rVV10 can choose the wrong magnetic order, or give one to a crystal that really has none.", "With a U, an order of the d orbitals can distort a crystal far more than it really does."], "caution": "The crystal's structure or ground state is in some doubt; see the notes after the results.", "values": {"refractive_index_at_long_wavelengths": 1.88, "electronic_permittivity": 3.53, "refractive_index_at_589_nm": 1.97, "refractive_index_at_589_nm_by_polarisation": {"at 37° from a": 1.92, "along b": 1.96, "at 37° from c": 2.03}, "birefringence_at_long_wavelengths": 0.041, "birefringence_at_589_nm": 0.103, "abbe_number": null, "onset_of_direct_absorption_at_1_per_μm_eV": 2.31, "onset_above_band_gap_eV": 0.08, "onset_of_direct_absorption_at_10_per_μm_eV": 4.6, "direct_absorption_at_589_nm_per_μm": 0, "efficiency_of_an_ideal_solar_cell_0.5_μm_thick_by_direct_absorption_percent": 13.9}, "structure": {"cell": {"a": 6.426, "b": 11.11, "c": 6.842, "beta": 90.6}, "sites": [["Tl", "2a", 0, 0, 0], ["Mn", "2b", 0, 0.332, 0.5], ["V", "2b", 0, 0.667, 0.5], ["Cl", "4c", 0.1221, 0.5066, 0.7072], ["Cl", "4c", 0.1755, 0.8079, 0.7052], ["Cl", "4c", 0.1972, 0.1804, 0.7036]], "relaxed_in": "r²SCAN+U+rVV10 (U = 1.7 eV on Mn and 1 eV on V)", "starting_structure": "a calculated one from the Alexandria database"}, "ground_state": {"method": "r²SCAN+U+rVV10", "program": "dft", "energy_above_hull_meV_per_atom": 28, "magnetic_order": "ferromagnetic", "kind_of_order_is_decided_in_this_method": false}, "notes_on_the_results": {"notes": ["Every transition is moved up by 1.13 eV, which makes the least direct gap 2.31 eV, as in HSE06. The band gap in HSE06 is 2.23 eV, and without phonons nothing is absorbed between the two.", "The transition across r²SCAN+U+rVV10's least direct gap, at a point near k = (0.13, 0.98, 0.36), is weak: its Kane energy 2|p|²/m is 0.11 eV, as a mean over polarisations. No transition at that point up to 3.0 eV higher has a mean Kane energy of 1 eV.", "Some polarisation reaches 1 per μm at 2.31 eV, and at 2.53 eV all of them do, a spread of 0.22 eV. The first polarisation lies at 42° from c and the last at 36° from a, 84° apart.", "Up to 9 eV, the mean ε₂, smoothed by 0.1 eV, has 6 peaks, of which the lowest in energy and the most prominent are 0.50 at 2.6 eV, 2.1 at 5.8 eV, 4.3 at 6.6 eV and 4.2 at 7.8 eV.", "The mean index rises by 0.0677 from 656 to 486 nm, for an Abbe number of 14.4, which doesn't count, since the crystal absorbs at or near those wavelengths.", "Sunlight (AM1.5G) offers 10.1 mA/cm² above the band gap of 2.23 eV, of which a film 500 nm thick on a mirror, with no reflection at its front, absorbs 7.9 by direct transitions. With only the radiative loss of a perfect absorber with that gap, a film's efficiency would be 13.9%.", "The remaining notes are on the crystal's structure and ground state.", "The crystal's relaxation began in space group P312 with 9 atoms in the primitive cell, and didn't keep that symmetry.", "The magnetic order is undecided, since the lowest states are too close to rank with confidence.", "The gap depends on the order: in r²SCAN+U+rVV10 and on the same k-points, another state, with opposed spins and no net moment, has a gap that is 0.20 eV wider."]}, "run_times": {"this_property": ["HSE06 single point with band energies (9 atoms, 32 k-points, bands at 3 k-points, spin-polarised): 41 s on 16 vCPUs (AMD EPYC).", "r²SCAN+U+rVV10 single point with independent-particle optics (9 atoms, 192 k-points, 96-point k-mesh for the optics, 100 bands, k·p interpolation between the k-points, spin-polarised): 49 s on 16 vCPUs (AMD EPYC).", "r²SCAN+U+rVV10 single point with independent-particle optics (9 atoms, 192 k-points, 1 k-point for the optics, 25 empty bands, spin-polarised): 76 s on 16 vCPUs (AMD EPYC).", "Together these used 44 vCPU-minutes."]}}